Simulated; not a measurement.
{"formula": "Ag2ZnFeF7", "space_group": "Imma", "property": "magnetic ordering temperature, exchange couplings and magnons", "method": {"name": "r²SCAN+U (U = 2.5 eV on Fe) fit to collinear orders' energies, with a classical Monte Carlo", "program": "The DFT code and UppASD 6.0.2", "known_error": "On oxides and fluorides with a U it was mostly too low, and came within a quarter of the measured ordering temperature for 7 of 9 in our first test but only 1 of 11 in a second, where it gave 0.1 to 2 times the measured one, and it was far too high for a ferromagnetic iodide."}, "notes": ["The couplings are from the energies of collinear orders, with the relaxed crystal held. 14 runs were made, in cells of up to 44 atoms. The k-meshes have 18 to 27 points.", "The magnons are from linear spin-wave theory without anisotropy.", "The Curie–Weiss temperature is much rougher than an ordering temperature, and can have the wrong sign where couplings compete.", "A coupling's neighbours are the number of such pairs that an atom of its first site has, on average.", "With the same couplings, quantum spins S would have mean-field and Curie–Weiss temperatures (S + 1)/S times as large as these classical ones.", "With a U the couplings and magnons may still be too strong. Classical spins order too low, which can hide that in the temperature.", "The remaining notes are on the crystal's structure and ground state.", "In our tests on five chlorides and bromides, the gap in r²SCAN with a U was up to 1.5 eV too narrow. We have tested no fluoride, whose gap may be several eV too narrow.", "r²SCAN+U can choose the wrong magnetic order, or give one to a crystal that really has none."], "caution": "Some of these results are doubtful; see the notes after them.", "values": {"neel_temperature_K": null, "mean_field_temperature_K": 143, "curie_weiss_temperature_K": -147, "model_keeps_the_order": true, "magnon_bandwidth_meV": 15, "fastest_magnon_speed_km_per_s": 8.2, "slowest_magnon_speed_km_per_s": 1.5, "mean_spins_with_what_they_induce_μB": {"Fe": 5.0}, "chief_couplings": [{"pair": "Fe–Fe", "distance_Å": 3.73, "neighbours": 2, "spins": "opposed", "J_meV": -18.1}, {"pair": "Fe–Fe", "distance_Å": 6.43, "neighbours": 4, "spins": "opposed", "J_meV": -0.32}, {"pair": "Fe–Fe", "distance_Å": 7.44, "neighbours": 4, "spins": "parallel", "J_meV": -0.03}, {"pair": "Fe–Fe", "distance_Å": 7.44, "neighbours": 4, "spins": "parallel", "J_meV": -0.02}, {"pair": "Fe–Fe", "distance_Å": 7.47, "neighbours": 2, "spins": "parallel", "J_meV": -0.14}]}, "structure": {"cell": {"a": 7.467, "b": 10.398, "c": 7.572}, "sites": [["Ag", "4a", 0, 0, 0], ["Ag", "4c", 0.25, 0.25, 0.25], ["Zn", "4b", 0, 0, 0.5], ["Fe", "4d", 0.25, 0.25, 0.75], ["F", "4e", 0, 0.25, 0.8297], ["F", "8h", 0, 0.0965, 0.2723], ["F", "16j", 0.2012, 0.1205, 0.5759]], "relaxed_in": "r²SCAN+U (U = 2.5 eV on Fe)", "starting_structure": "a guess, made by putting other elements into another crystal's structure, and relaxing or resizing it with learned potentials"}, "ground_state": {"method": "r²SCAN+U", "program": "dft", "energy_above_hull_meV_per_atom": 9, "magnetic_order": "antiferromagnetic"}, "notes_on_the_results": {"notes": ["They are fitted to E = −Σ J e·e over pairs of unit vectors, so a positive J favours parallel spins. There are 6 couplings, out to 7.6 Å, which take in those of longer bonds. Of the couplings, 1 is too small to tell from none, and taken as none. The fit misses the energies by 0.02 meV per spin, where those energies span 37 meV per spin.", "All of one atom's couplings add up to: Fe +36.9 meV. In such a sum each counts as positive where it favours this order. In the model, parallel spins lie 37 meV per spin above this order, with the structure held.", "In the model this order is stable against every small turn, so no spiral, canting or other order lies lower.", "In a classical Monte Carlo (UppASD) it orders at 33 K, against 143 K in mean field. Its couplings of over a twentieth of the strongest join the spins only into chains. The Monte Carlo's figure then rests on what little holds the order together, and on the shape of the sample that was simulated, so it isn't given as a value. Whether and where the real crystal orders would also depend on quantum fluctuations and on the anisotropy, which is left out."]}, "run_times": {"this_property": ["r²SCAN+U single point, 2 runs (22 atoms, 3×3×3 k-mesh, spin-polarised): 17 to 20 s each on 4 vCPUs (AMD EPYC).", "r²SCAN+U single point, 12 runs (44 atoms, spin-polarised): from 13 s (3×3×3 k-mesh) to 30 s (18 k-points) on 16 vCPUs (AMD EPYC), summing to 3.9 min.", "UppASD, classical Heisenberg Monte Carlo temperature scan with the model's ground state and spin waves (2 spins and 16 couplings per cell, supercells of some thousands of spins): 17 s on 16 vCPUs (AMD EPYC).", "Together these used 70 vCPU-minutes."]}}